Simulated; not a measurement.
{"formula": "Sr3CuMnO6", "space_group": "C2/c", "property": "a calculation that gave no result", "of": {"calculation": "magnetocrystalline anisotropy", "settings": {"functional": "r2SCAN", "self-consistent": false}}, "method": {"name": "magnetocrystalline anisotropy, for the crystal as relaxed in r²SCAN+U (U = 3 eV on Cu and 1.7 eV on Mn)", "program": "dft"}, "notes": ["The remaining notes are on the crystal's structure and ground state.", "In our tests on ten oxides and oxychlorides of divalent Cu, the gap in r²SCAN with a U missed measured ones by 0.4 eV on average, and was from 1.0 too narrow to 0.4 too wide.", "r²SCAN+U can choose the wrong magnetic order, or give one to a crystal that really has none.", "Where Cu is beyond divalent, the gap and the moments can be false: r²SCAN with a U gave both to LaCuO₃, whose films are paramagnetic metals (Wang et al., arXiv:2504.07369, 2025)."], "structure": {"cell": {"a": 9.092, "b": 9.638, "c": 6.638, "beta": 93.47}, "sites": [["Sr", "4e", 0, 0.1024, 0.25], ["Sr", "8f", 0.1845, 0.4265, 0.3804], ["Cu", "4e", 0, 0.7032, 0.25], ["Mn", "4c", 0.25, 0.25, 0], ["O", "8f", 0.0625, 0.3364, 0.0398], ["O", "8f", 0.147, 0.0825, 0.9273], ["O", "8f", 0.2171, 0.312, 0.7233]], "relaxed_in": "r²SCAN+U (U = 3 eV on Cu and 1.7 eV on Mn)", "starting_structure": "a calculated one from the Open Quantum Materials Database"}, "ground_state": {"method": "r²SCAN+U", "program": "dft", "energy_above_hull_meV_per_atom": 12, "magnetic_order": "antiferromagnetic"}, "notes_on_the_results": {"notes": ["The anisotropy is not settled, since the spins' response to spin–orbit coupling comes out unstable. An unstable response may be the method's fault, or the calculated collinear order may be no minimum."]}, "run_times": {"this_calculation": ["r²SCAN single point with force-theorem magnetic anisotropy, stopped by an error, 3 runs (22 atoms, 45 k-points, spin-polarised): 88 s to 2.4 min each on 16 vCPUs (AMD EPYC), summing to 5.4 min."]}}